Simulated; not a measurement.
{"material": "amorphous SiO₂/largely crystalline HfO₂ with an oxide layer of 50% Lu and 50% Mo", "family": "dipole layers between amorphous silica and largely crystalline hafnia", "design": {"dopant": "Lu", "codopant": "Mo", "share": 50}, "added_cations_1e14_per_cm2": {"Lu": 3.63, "Mo": 3.63}, "method": "Learned potentials made this structure. NEP89 quenched the two films, and PET-MAD relaxed them, and then, with every mass set to 25 u, melted the middle of the stack at 5000 K, held it at 3200 K for 4.5 ps, cooled it to 1400 K in 9 ps and then to 100 K, and relaxed it. r²SCAN at 500 eV (PAW, Γ point, dipole correction) then relaxed it for up to 12 steps, towards 0.12 eV/Å. Atoms tagged 0 stayed where the potentials put them, and those tagged 2 moved as one body. The undoped stacks' and crystalline oxides' values were calculated beforehand in the DFT code, with the same PAW files. A threshold shift is the vacuum step of a blank, which is the same stack with a layer of HfO₂, less this stack's.", "check_against_measurements": "This method missed its check: for six elements, differences between mean shifts were 0.32 V off, where 0.25 was allowed and predicting no change gives 0.44. That supports a large change's direction, and not its size. The other quantities are unchecked. No measured shift was compared for Lu. No measured shift was compared for Mo.", "limits": "There is no silicon channel, gate metal or fixed charge, and the layer was put at the interface by hand. The potentials have no explicit long-range electrostatics. PET-MAD's energies favour large dipoles more than r²SCAN's do, so it probably exaggerates differences between layers. The slab's free faces can set its gap. The melt's height is fixed by an assumed volume for each oxide, which the added thickness mostly repeats.", "note": "This is one small glass. Its step scatters from glass to glass by 0.6 to 1.2 V, depending on the layer, so only the mean of many is a prediction. A state's shares are as the DFT code divides it among the atoms, and another division would give other shares.", "zero_of_the_shifts": "The blank only adds HfO₂ to HfO₂, which should shift nothing, yet its vacuum step lies 0.26 ± 0.05 V from that of the stack with no layer, for an unknown cause. So the zero of these shifts is unsure by about that much, and those from the blank were mostly more negative than the measured ones. This layer's mean shift is negative from the blank and positive from the stack with no layer, so the calculation doesn't show which way it moves a threshold.", "threshold_shift_of_all_cells_V": {"mean": -0.122, "standard_error": 0.081, "cells": 127, "mean_from_the_stack_with_no_layer": 0.147}, "r2SCAN": {"vacuum_step_hafnia_less_silica_eV": -1.937, "slab_gap_eV": 2.751, "highest_filled_state_shares": {"Si": 0.03, "O": 0.92, "Hf": 0.0, "Mo": 0.0, "Lu": 0.05}, "lowest_empty_state_shares": {"Si": 0.0, "O": 0.38, "Hf": 0.04, "Mo": 0.57, "Lu": 0.01}, "threshold_shift_V": 0.096, "largest_force_left_eV_per_angstrom": 0.051, "dopants": {"Lu": {"effective_coordination_number": 5.67, "oxygen_bond_angstrom": 2.224, "share_of_its_oxygens_on_Si": 0.05, "share_of_its_oxygens_on_Hf": 0.53}, "Mo": {"effective_coordination_number": 4.08, "oxygen_bond_angstrom": 1.794, "share_of_its_oxygens_on_Si": 0.06, "share_of_its_oxygens_on_Hf": 0.39}}, "Si_O_Si_bridges": 47, "oxygens_on_one_Si": 2, "O_O_bonds": 0}, "structure_from_the_learned_potentials": {"cell_angstrom": [10.5, 10.5, 30.0], "elements": "Si O O O O Si Si O O O Si O Si O O Si Si O Si Si O O O O O O O Si O O Si O O O O O O O Si O Si Si O O Si O Si O O O O Si O O O O Si O O O Si O O Si O O Si O O Si Si Si O O O O Hf O O Hf Hf O O O O O Hf O O O O O Hf O O O Hf O O O O O O Hf O O Hf Hf Hf O O O O O Hf O O Hf Hf Hf O O Hf O O Hf O O O O Hf Hf O O Hf O Hf O Hf Hf O Hf Hf O O O Mo O Lu O Mo O O Lu O O O O O O O Mo O O Lu Lu Mo O O O", "tags": "11111010010010001101010101001101001111001001101010010010000111100101101111211121121112111212112221221111212212122111111222222121212211222212222211111111111111111111111111", "positions_angstrom": [[8.368, 2.832, 12.723], [6.653, 7.631, 11.924], [1.878, 8.273, 11.173], [8.307, 9.429, 12.56], [8.095, 4.472, 12.636], [1.683, 9.349, 5.886], [9.194, 6.845, 9.554], [3.358, 4.165, 8.481], [4.925, 0.256, 5.643], [8.801, 8.198, 10.33], [9.61, 0.079, 6.07], [5.833, 0.377, 8.11], [3.076, 1.895, 11.423], [0.012, 7.313, 8.762], [5.95, 8.423, 5.314], [5.747, 9.278, 8.38], [8.038, 1.715, 9.949], [2.158, 3.15, 11.843], [7.364, 8.308, 6.158], [5.896, 1.367, 11.903], [2.105, 6.207, 7.729], [0.253, 4.784, 12.536], [8.967, 1.576, 5.892], [8.955, 2.707, 14.199], [4.511, 8.769, 7.434], [5.533, 8.886, 9.896], [7.072, 8.589, 7.741], [4.584, 9.181, 5.84], [8.495, 0.17, 10.086], [2.453, 0.438, 11.818], [1.116, 0.447, 8.191], [4.469, 2.034, 12.216], [8.209, 4.13, 6.582], [3.106, 8.949, 5.162], [9.072, 6.872, 12.941], [2.612, 5.897, 12.232], [6.475, 1.776, 10.426], [5.748, 10.253, 12.071], [8.014, 2.541, 6.814], [8.266, 6.064, 8.482], [7.851, 7.926, 12.971], [0.682, 6.831, 7.357], [0.907, 7.991, 6.279], [0.014, 9.952, 11.692], [5.556, 8.746, 11.5], [1.533, 2.036, 8.176], [9.058, 9.584, 11.129], [8.243, 2.182, 8.386], [1.52, 4.981, 10.099], [2.145, 10.183, 7.198], [6.48, 2.259, 6.406], [1.494, 9.84, 11.112], [10.131, 0.107, 7.627], [10.202, 5.732, 6.701], [6.903, 2.091, 12.954], [7.892, 6.78, 5.989], [8.597, 5.654, 6.933], [3.987, 2.076, 7.216], [8.492, 9.428, 5.75], [9.353, 5.685, 10.636], [1.641, 4.678, 11.711], [3.561, 6.566, 9.902], [8.872, 2.447, 11.189], [5.31, 1.259, 6.847], [0.48, 10.253, 5.192], [3.451, 1.924, 9.847], [3.064, 2.584, 8.414], [1.36, 10.281, 9.591], [4.203, 8.07, 12.042], [2.675, 5.5, 9.049], [3.066, 7.18, 11.346], [9.319, 5.457, 12.215], [3.514, 7.923, 20.592], [5.557, 0.312, 19.295], [2.002, 9.305, 23.024], [0.456, 2.436, 17.589], [7.291, 9.384, 19.555], [7.205, 7.908, 20.991], [9.001, 9.305, 23.022], [3.896, 9.583, 19.423], [1.896, 6.588, 20.724], [3.752, 8.979, 24.836], [3.61, 0.065, 17.555], [1.92, 10.44, 19.378], [0.241, 0.232, 21.225], [1.998, 1.332, 22.822], [0.135, 4.054, 18.859], [0.188, 5.442, 21.188], [3.768, 5.437, 21.156], [5.501, 4.053, 23.022], [7.307, 2.762, 20.906], [9.002, 4.057, 23.026], [5.437, 6.862, 20.699], [3.796, 0.183, 21.143], [3.751, 1.286, 24.776], [0.25, 6.538, 24.787], [3.753, 10.418, 23.306], [0.391, 2.72, 20.498], [7.252, 6.537, 24.782], [2.002, 4.057, 23.021], [0.295, 7.956, 21.07], [7.332, 0.209, 21.137], [5.163, 2.4, 15.377], [5.586, 1.7, 20.764], [0.254, 3.727, 24.836], [5.892, 10.015, 15.528], [5.501, 7.832, 24.412], [0.25, 10.42, 23.307], [7.284, 4.185, 19.219], [7.25, 3.727, 24.838], [1.407, 7.744, 18.792], [0.25, 8.98, 24.835], [8.999, 1.333, 22.826], [3.78, 2.751, 21.009], [3.812, 4.083, 19.447], [3.802, 4.25, 17.268], [8.833, 2.848, 18.921], [9.056, 1.673, 20.692], [8.984, 6.714, 20.702], [9.001, 7.833, 24.413], [9.002, 6.584, 22.828], [3.753, 6.537, 24.784], [5.501, 2.581, 24.412], [5.499, 1.332, 22.826], [0.251, 1.287, 24.779], [2.044, 1.514, 20.737], [7.25, 8.978, 24.837], [7.318, 10.106, 17.633], [5.499, 6.58, 22.829], [9.202, 0.256, 19.225], [9.001, 2.582, 24.412], [2.0, 7.834, 24.416], [5.375, 5.535, 19.136], [7.206, 5.423, 21.018], [0.252, 5.172, 23.313], [5.502, 9.303, 23.02], [3.752, 5.17, 23.311], [7.252, 1.286, 24.783], [0.185, 9.324, 19.657], [7.252, 5.169, 23.31], [2.0, 6.584, 22.831], [2.002, 2.582, 24.408], [7.253, 10.42, 23.309], [3.751, 3.728, 24.836], [7.246, 7.877, 14.447], [3.37, 6.816, 16.889], [2.029, 1.201, 17.388], [5.546, 2.914, 19.034], [9.214, 1.05, 17.167], [2.643, 2.341, 18.865], [7.317, 9.05, 15.926], [7.476, 1.988, 16.605], [2.709, 4.159, 14.477], [7.174, 3.499, 15.31], [1.988, 5.05, 19.331], [0.919, 7.802, 15.964], [5.305, 5.002, 15.141], [8.874, 9.833, 15.683], [0.66, 5.304, 17.161], [8.997, 8.221, 19.239], [7.04, 7.615, 16.982], [3.985, 3.798, 15.528], [0.774, 0.005, 17.013], [7.05, 4.625, 17.209], [5.679, 1.02, 17.134], [5.537, 6.143, 17.057], [1.599, 6.835, 17.153], [2.65, 2.002, 15.993], [5.515, 8.297, 19.141], [9.065, 5.362, 19.153]]}, "structure_after_r2SCAN": {"cell_angstrom": [10.5, 10.5, 30.0], "elements": "Si O O O O Si Si O O O Si O Si O O Si Si O Si Si O O O O O O O Si O O Si O O O O O O O Si O Si Si O O Si O Si O O O O Si O O O O Si O O O Si O O Si O O Si O O Si Si Si O O O O Hf O O Hf Hf O O O O O Hf O O O O O Hf O O O Hf O O O O O O Hf O O Hf Hf Hf O O O O O Hf O O Hf Hf Hf O O Hf O O Hf O O O O Hf Hf O O Hf O Hf O Hf Hf O Hf Hf O O O Mo O Lu O Mo O O Lu O O O O O O O Mo O O Lu Lu Mo O O O", "tags": "11111010010010001101010101001101001111001001101010010010000111100101101111211121121112111212112221221111212212122111111222222121212211222212222211111111111111111111111111", "positions_angstrom": [[8.356, 2.814, 12.747], [6.66, 7.611, 12.009], [1.89, 8.281, 11.186], [8.331, 9.395, 12.597], [8.155, 4.442, 12.629], [1.683, 9.349, 5.886], [9.198, 6.833, 9.557], [3.358, 4.165, 8.481], [4.925, 0.256, 5.643], [8.783, 8.176, 10.344], [9.61, 0.079, 6.07], [5.833, 0.377, 8.11], [3.098, 1.895, 11.44], [0.012, 7.313, 8.762], [5.95, 8.423, 5.314], [5.747, 9.278, 8.38], [8.038, 1.71, 9.954], [2.228, 3.173, 11.898], [7.364, 8.308, 6.158], [5.923, 1.338, 11.9], [2.105, 6.207, 7.729], [0.296, 4.764, 12.538], [8.967, 1.576, 5.892], [9.056, 2.578, 14.164], [4.511, 8.769, 7.434], [5.572, 8.858, 9.901], [7.072, 8.589, 7.741], [4.584, 9.181, 5.84], [8.469, 0.152, 10.105], [2.436, 0.452, 11.819], [1.116, 0.447, 8.191], [4.496, 1.989, 12.223], [8.209, 4.13, 6.582], [3.106, 8.949, 5.162], [9.156, 6.86, 12.877], [2.633, 5.899, 12.246], [6.474, 1.771, 10.422], [5.787, 10.225, 12.074], [8.014, 2.541, 6.814], [8.266, 6.064, 8.482], [7.915, 7.881, 12.988], [0.682, 6.831, 7.357], [0.907, 7.991, 6.279], [0.007, 9.943, 11.68], [5.586, 8.722, 11.508], [1.533, 2.036, 8.176], [9.048, 9.566, 11.14], [8.243, 2.182, 8.386], [1.534, 4.97, 10.105], [2.145, 10.183, 7.198], [6.48, 2.259, 6.406], [1.491, 9.845, 11.111], [10.131, 0.107, 7.627], [10.202, 5.732, 6.701], [6.934, 2.013, 12.964], [7.892, 6.78, 5.989], [8.597, 5.654, 6.933], [3.987, 2.076, 7.216], [8.492, 9.428, 5.75], [9.391, 5.653, 10.612], [1.678, 4.678, 11.712], [3.555, 6.566, 9.906], [8.866, 2.43, 11.199], [5.31, 1.259, 6.847], [0.48, 10.253, 5.192], [3.445, 1.938, 9.858], [3.064, 2.584, 8.414], [1.365, 10.272, 9.585], [4.223, 8.062, 12.036], [2.675, 5.5, 9.049], [3.073, 7.186, 11.352], [9.362, 5.418, 12.191], [4.235, 6.932, 21.138], [6.269, -0.715, 19.902], [2.697, 8.324, 23.62], [1.108, 1.43, 18.192], [7.999, 8.412, 20.066], [7.861, 6.949, 21.528], [9.695, 8.324, 23.619], [4.603, 8.599, 19.976], [2.587, 5.596, 21.324], [4.447, 7.998, 25.433], [4.318, -0.787, 18.178], [2.629, 9.397, 19.994], [0.925, -0.761, 21.818], [2.692, 0.352, 23.419], [0.831, 3.026, 19.461], [0.887, 4.465, 21.801], [4.448, 4.456, 21.766], [6.196, 3.073, 23.619], [7.974, 1.776, 21.526], [9.697, 3.076, 23.622], [6.118, 5.88, 21.286], [4.504, -0.822, 21.724], [4.446, 0.306, 25.373], [0.945, 5.558, 25.384], [4.448, 9.437, 23.902], [1.07, 1.713, 21.105], [7.946, 5.556, 25.378], [2.697, 3.076, 23.618], [0.981, 6.975, 21.664], [8.036, -0.786, 21.718], [5.838, 1.579, 15.995], [6.277, 0.694, 21.367], [0.949, 2.746, 25.432], [6.359, 9.309, 16.227], [6.196, 6.852, 25.009], [0.945, 9.439, 23.904], [7.976, 3.227, 19.822], [7.945, 2.747, 25.434], [2.064, 6.722, 19.383], [0.945, 8.0, 25.432], [9.694, 0.353, 23.422], [4.474, 1.747, 21.601], [4.484, 3.084, 20.048], [4.407, 3.265, 17.905], [9.488, 1.847, 19.535], [9.722, 0.675, 21.29], [9.675, 5.735, 21.297], [9.695, 6.853, 25.01], [9.697, 5.604, 23.425], [4.447, 5.556, 25.381], [6.195, 1.601, 25.008], [6.194, 0.352, 23.423], [0.946, 0.306, 25.375], [2.729, 0.501, 21.325], [7.944, 7.998, 25.433], [8.016, 9.187, 18.15], [6.194, 5.6, 23.425], [9.876, -0.756, 19.824], [9.696, 1.601, 25.008], [2.695, 6.854, 25.013], [6.044, 4.52, 19.776], [7.904, 4.454, 21.624], [0.946, 4.191, 23.91], [6.197, 8.323, 23.617], [4.447, 4.19, 23.908], [7.947, 0.305, 25.38], [0.873, 8.334, 20.249], [7.947, 4.188, 23.907], [2.695, 5.604, 23.428], [2.696, 1.601, 25.005], [7.947, 9.439, 23.906], [4.446, 2.747, 25.433], [7.465, 7.714, 14.519], [4.023, 5.849, 17.504], [2.705, 0.235, 17.935], [6.242, 1.889, 19.596], [9.867, 0.016, 17.732], [3.279, 1.358, 19.47], [7.815, 8.312, 16.233], [8.257, 1.147, 17.066], [3.387, 3.272, 15.076], [7.8, 2.745, 15.882], [2.666, 4.05, 19.96], [1.564, 6.761, 16.552], [5.944, 4.222, 15.819], [9.394, 9.075, 16.045], [1.339, 4.269, 17.77], [9.686, 7.208, 19.811], [7.671, 6.74, 17.07], [4.658, 2.965, 16.144], [1.462, -0.997, 17.601], [7.715, 3.793, 17.873], [6.424, 0.246, 17.806], [6.212, 5.346, 17.744], [2.252, 5.817, 17.751], [3.252, 1.037, 16.528], [6.224, 7.235, 19.568], [9.774, 4.357, 19.784]]}, "run_times": ["melt and quench of 2 cells with the learned potential PET-MAD, 64 runs (170 atoms): 2,502 to 6,261 s each on 4 vCPUs (AMD EPYC, Intel Xeon).", "r²SCAN relaxation, 128 runs (170 atoms): 121 to 1,230 s each on 16 vCPUs (AMD EPYC, Intel Xeon).", "HSE06 single point, 4 runs (170 atoms): 420 to 879 s each on 16 vCPUs (AMD EPYC)."]}